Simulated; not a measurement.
{"series": "A metal's adatom takes a ligand from the terrace and desorbs (the metal and its face: Al on NiAl(110); the element that it takes: Cl; its other ligands, which are O atoms: 0; the atoms of that element on the cell's terrace: 4)", "what_changes": "the atoms of that element that it already has", "about": "These values are gathered from the members' own records, and the series may have further members that aren't given here. A pair of members is compared in the methods that have both. The methods disagree on it if two put it in opposite orders, each by more than any stated margin, and it's otherwise too close to tell if one is within that margin. Signs are counted likewise. A percentage is null where the mean size is within the margin. Agreement between methods doesn't show that they're right.", "quantities": [{"quantity": "the barrier to the ligand's uptake, from the lowest earlier minimum, in eV", "methods_and_checks": ["Plane-wave PAW DFT on slabs in the DFT code, with no zero-point terms. A learned potential proposed the structures, r²SCAN+rVV10 converged them, and any other method is a single point on those. This sort of step hasn't been checked against measurements. In a related check of 14 measured bonds of H, O, Cl and I atoms to metals, r²SCAN+rVV10 overbound by a mean 12% (28% in the four with a halogen), where RPBE erred by 5%. RPBE has no dispersion term, so can put a state that dispersion binds, as it does a large adsorbed molecule, far too high. The methods' agreement is therefore also counted without it. Each member's path starts from just one arrangement. So a difference of several tenths of an eV, or as much as a barrier itself, may only reflect the side from which the ligand comes, or a missed path."], "members": [{"member": "1", "note": "Its own record lists a doubt. The barrier counts from before a move of 3.1 Å to the path's start, whose own saddle wasn't located. ", "r²SCAN+rVV10": 0.23, "rev-vdW-DF2": 0.21, "RPBE": 0.24}, {"member": "2", "note": "It counts from a form of the surface 0.13 eV below the prepared one.", "r²SCAN+rVV10": 0.4, "rev-vdW-DF2": 0.42, "RPBE": 0.43}], "agreement": {"margin": 0.03, "all methods but RPBE": {"on_each_member's_sign": {"agree": 2, "disagree": 0}, "on_each_pair's_order": {"agree": 1, "disagree": 0}}, "all methods": {"on_each_member's_sign": {"agree": 2, "disagree": 0}, "on_each_pair's_order": {"agree": 1, "disagree": 0}}, "rev-vdW-DF2 against r²SCAN+rVV10": {"on_each_member's_sign": {"agree": 2, "disagree": 0}, "on_each_pair's_order": {"agree": 1, "disagree": 0}, "mean_difference": 0.0, "mean_absolute_difference_as_percent_of_the_mean_size": 6.3, "mean_absolute_difference_in_changes_between_members_as_percent_of_their_mean_size": 23.5}, "RPBE against r²SCAN+rVV10": {"on_each_member's_sign": {"agree": 2, "disagree": 0}, "on_each_pair's_order": {"agree": 1, "disagree": 0}, "mean_difference": 0.02, "mean_absolute_difference_as_percent_of_the_mean_size": 6.3, "mean_absolute_difference_in_changes_between_members_as_percent_of_their_mean_size": 11.8}}}, {"quantity": "the reaction energy of the ligand's uptake, to the lowest adsorbed product found, in eV", "methods_and_checks": ["Plane-wave PAW DFT on slabs in the DFT code, with no zero-point terms. A learned potential proposed the structures, r²SCAN+rVV10 converged them, and any other method is a single point on those. This sort of step hasn't been checked against measurements. In a related check of 14 measured bonds of H, O, Cl and I atoms to metals, r²SCAN+rVV10 overbound by a mean 12% (28% in the four with a halogen), where RPBE erred by 5%. RPBE has no dispersion term, so can put a state that dispersion binds, as it does a large adsorbed molecule, far too high. The methods' agreement is therefore also counted without it."], "members": [{"member": "1", "note": "Its own record lists a doubt.", "r²SCAN+rVV10": -0.28, "rev-vdW-DF2": -0.3}, {"member": "2", "note": "It counts from a form of the surface 0.13 eV below the prepared one.", "r²SCAN+rVV10": -0.03, "rev-vdW-DF2": -0.08, "RPBE": -0.16}]}, {"quantity": "the desorption energy of the lowest adsorbed product found, in eV", "methods_and_checks": ["Plane-wave PAW DFT on slabs in the DFT code, with no zero-point terms. A learned potential proposed the structures, r²SCAN+rVV10 converged them, and any other method is a single point on those. This sort of step hasn't been checked against measurements. In a related check of 14 measured bonds of H, O, Cl and I atoms to metals, r²SCAN+rVV10 overbound by a mean 12% (28% in the four with a halogen), where RPBE erred by 5%. RPBE has no dispersion term, so can put a state that dispersion binds, as it does a large adsorbed molecule, far too high. The methods' agreement is therefore also counted without it."], "members": [{"member": "1", "note": "Its own record lists a doubt.", "r²SCAN+rVV10": 3.38, "rev-vdW-DF2": 3.1, "RPBE": 2.33}, {"member": "2", "r²SCAN+rVV10": 2.15, "rev-vdW-DF2": 1.99, "RPBE": 0.89}], "agreement": {"margin": 0.03, "all methods but RPBE": {"on_each_member's_sign": {"agree": 2, "disagree": 0}, "on_each_pair's_order": {"agree": 1, "disagree": 0}}, "all methods": {"on_each_member's_sign": {"agree": 2, "disagree": 0}, "on_each_pair's_order": {"agree": 1, "disagree": 0}}, "rev-vdW-DF2 against r²SCAN+rVV10": {"on_each_member's_sign": {"agree": 2, "disagree": 0}, "on_each_pair's_order": {"agree": 1, "disagree": 0}, "mean_difference": -0.22, "mean_absolute_difference_as_percent_of_the_mean_size": 8.0, "mean_absolute_difference_in_changes_between_members_as_percent_of_their_mean_size": 9.8}, "RPBE against r²SCAN+rVV10": {"on_each_member's_sign": {"agree": 2, "disagree": 0}, "on_each_pair's_order": {"agree": 1, "disagree": 0}, "mean_difference": -1.15, "mean_absolute_difference_as_percent_of_the_mean_size": 41.8, "mean_absolute_difference_in_changes_between_members_as_percent_of_their_mean_size": 17.1}}}, {"quantity": "the reaction energy, to the product in the gas, in eV", "methods_and_checks": ["Plane-wave PAW DFT on slabs in the DFT code, with no zero-point terms. A learned potential proposed the structures, r²SCAN+rVV10 converged them, and any other method is a single point on those. This sort of step hasn't been checked against measurements. In a related check of 14 measured bonds of H, O, Cl and I atoms to metals, r²SCAN+rVV10 overbound by a mean 12% (28% in the four with a halogen), where RPBE erred by 5%. RPBE has no dispersion term, so can put a state that dispersion binds, as it does a large adsorbed molecule, far too high. The methods' agreement is therefore also counted without it."], "members": [{"member": "1", "note": "Its own record lists a doubt.", "r²SCAN+rVV10": 3.1, "rev-vdW-DF2": 2.8, "RPBE": 2.01}, {"member": "2", "note": "It counts from a form of the surface 0.13 eV below the prepared one.", "r²SCAN+rVV10": 2.13, "rev-vdW-DF2": 1.91, "RPBE": 0.73}], "agreement": {"margin": 0.03, "all methods but RPBE": {"on_each_member's_sign": {"agree": 2, "disagree": 0}, "on_each_pair's_order": {"agree": 1, "disagree": 0}}, "all methods": {"on_each_member's_sign": {"agree": 2, "disagree": 0}, "on_each_pair's_order": {"agree": 1, "disagree": 0}}, "rev-vdW-DF2 against r²SCAN+rVV10": {"on_each_member's_sign": {"agree": 2, "disagree": 0}, "on_each_pair's_order": {"agree": 1, "disagree": 0}, "mean_difference": -0.26, "mean_absolute_difference_as_percent_of_the_mean_size": 9.9, "mean_absolute_difference_in_changes_between_members_as_percent_of_their_mean_size": 8.2}, "RPBE against r²SCAN+rVV10": {"on_each_member's_sign": {"agree": 2, "disagree": 0}, "on_each_pair's_order": {"agree": 1, "disagree": 0}, "mean_difference": -1.25, "mean_absolute_difference_as_percent_of_the_mean_size": 47.6, "mean_absolute_difference_in_changes_between_members_as_percent_of_their_mean_size": 32.0}}}]}